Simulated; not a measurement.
{"formula": "P2Te2O9", "space_group": "Cc", "property": "second-order optical susceptibility", "method": {"name": "r²SCAN perturbation theory to third order, for the electrons at low frequency with the ions held", "program": "The DFT code, with our own scripts for the figures over directions", "known_error": "In our tests on 17 crystals with gaps over 1.5 eV in r²SCAN, a main entry was typically 15% from the one measured with infrared light and at worst 3 times it, in NaNO₂, and small entries were far rougher."}, "notes": ["The response has local fields but no excitons, and keeps r²SCAN's own gap, which is about 4.3 eV on its k-mesh, though a mesh can miss the band edges.", "d is half of χ⁽²⁾, in Voigt's notation with x along a, y along b and z normal to both. Symmetry, and Kleinman's at low frequency, gives the entries that aren't listed, and all change sign in the inverted crystal.", "A powder's d is Kurtz and Perry's root mean square over orientations, which ignores phase matching. The largest d is a size, without its sign.", "A direction in square brackets is a lattice vector's.", "The values leave out spin–orbit coupling.", "The remaining notes are on the crystal's structure and ground state.", "The gap in r²SCAN is typically 20 to 30% too narrow, by our tests.", "With spin–orbit coupling a gap in r²SCAN is usually too narrow, so it needn't be nearer the real one than the gap without."], "values": {"powder_d_pm_per_V": 1.44, "largest_d_with_pump_and_harmonic_polarised_alike_pm_per_V": 2.34, "light_polarised_for_that_d": "along [102]", "d_pm_per_V": {"d33": -2.34, "d12": 1.02, "d32": -0.77, "d11": 0.62, "d31": -0.08, "d13": -0.06}, "refractive_indices_for_light_polarised": {"at θ = 16° from z and φ = 0° from x": 1.86, "along b": 1.901, "at θ = 74° from z and φ = 180° from x": 1.966}, "miller_ratio_pm_per_V": 0.077}, "structure": {"cell": {"a": 5.373, "b": 13.675, "c": 9.606, "beta": 103.4}, "sites": [["P", "4a", 0, 0.0971, 0], ["P", "4a", 0.0588, 0.1832, 0.5913], ["Te", "4a", 0.0252, 0.4697, 0.0574], ["Te", "4a", 0.256, 0.2104, 0.2947], ["O", "4a", 0.0051, 0.2039, 0.9519], ["O", "4a", 0.0103, 0.1909, 0.4268], ["O", "4a", 0.0411, 0.2831, 0.6618], ["O", "4a", 0.0736, 0.0934, 0.1651], ["O", "4a", 0.1932, 0.0352, 0.9415], ["O", "4a", 0.2297, 0.4455, 0.4416], ["O", "4a", 0.3296, 0.1407, 0.6469], ["O", "4a", 0.3566, 0.3842, 0.1314], ["O", "4a", 0.4754, 0.1082, 0.3872]], "relaxed_in": "r²SCAN", "starting_structure": "a measured one from the Crystallography Open Database"}, "ground_state": {"method": "r²SCAN", "program": "dft", "energy_above_hull_meV_per_atom": 0, "magnetic_order": "none"}, "notes_on_the_results": {"notes": ["Miller's ratio is the powder's d over the cube of the mean linear susceptibility. The run bounds its own numerical error at 0.02 pm/V in an entry of d."]}, "run_times": {"this_property": ["r²SCAN DFPT Raman tensors and χ⁽²⁾ with their ground state (26 atoms, 18 k-points, 32-point k-mesh for the density and further k-points of its own for the field's response): 78 s on 16 vCPUs (AMD EPYC)."]}}